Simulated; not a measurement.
{"formula": "Cs3Pb2Br4Cl3", "space_group": "Imm2", "property": "effective masses", "method": {"name": "r²SCAN+rVV10 without spin–orbit coupling or phonons, as the bare bands' conductivity masses, averaged over each edge's carriers at 300 K", "program": "The DFT code and BoltzTraP2 26.3.1", "known_error": "Without spin–orbit coupling, masses in compounds of Tl, Pb, Bi, Po or At can be far off, and in our tests on two lead chalcogenides were about four times the measured ones or more."}, "notes": ["A carrier's mass is the harmonic mean over directions.", "The distance to the next band is the least at one k-point, among the states within 0.1 eV of the edge.", "Spin–orbit coupling on its heavy atoms can change the masses markedly.", "Values are capped at 50 mₑ. A heavier mass is only rough, and the interpolation's noise can make it far too light.", "Coordinates of k are in the reciprocal axes of the conventional cell.", "The remaining notes are on the crystal's structure and ground state.", "Without spin–orbit coupling, the gap in r²SCAN+rVV10 of a halide of Tl or Pb is typically about 10% too narrow.", "With spin–orbit coupling a gap in r²SCAN+rVV10 is usually too narrow, so it needn't be nearer the real one than the gap without."], "values": {"electron_mass_mₑ": 0.28, "electron_masses_by_direction_mₑ": {"along c": 0.1, "along a": 0.97, "along b": "over 50"}, "electron_density_of_states_mass_mₑ": 0.93, "effective_density_of_conduction_states_at_300_K_per_cm3": 2.3e+19, "conduction_bottom_at": "zone-boundary point k = (0.5, 0, 0.5)", "distance_to_the_next_conduction_band_eV": 0.16, "hole_mass_mₑ": 0.35, "hole_masses_by_direction_mₑ": {"along c": 0.21, "along a": 0.27, "along b": "over 50"}, "hole_density_of_states_mass_mₑ": 0.77, "effective_density_of_valence_states_at_300_K_per_cm3": 1.7e+19, "valence_top_at": "zone-boundary point k = (0.5, 0, 0.5)", "distance_to_the_next_valence_band_eV": 0.31}, "structure": {"cell": {"a": 5.625, "b": 29.008, "c": 5.858}, "sites": [["Cs", "2a", 0, 0, 0], ["Cs", "4d", 0, 0.178, 0.0504], ["Pb", "4d", 0, 0.4016, 0.0464], ["Br", "4d", 0, 0.2997, 0.0457], ["Br", "4d", 0, 0.4089, 0.5471], ["Cl", "2b", 0, 0.5, 0.0589], ["Cl", "4d", 0, 0.0958, 0.554]], "relaxed_in": "r²SCAN+rVV10", "starting_structure": "a calculated one from the Alexandria database"}, "ground_state": {"method": "r²SCAN+rVV10", "program": "dft", "energy_above_hull_meV_per_atom": 26, "magnetic_order": "none"}, "notes_on_the_results": {"notes": ["Electrons, whose edge lies at the zone-boundary point k = (0.5, 0, 0.5): 0.10 mₑ along c, 0.97 along a and 670 along b, with a harmonic mean of 0.28. Their density-of-states mass, with all bands and valleys, is 0.93 mₑ. At the edge's own wavevector, the next band lies 0.22 eV higher. Among the states within 0.1 eV of the edge, that vertical distance falls to about 0.16 eV.", "Holes, whose edge lies at the zone-boundary point k = (0.5, 0, 0.5): 0.21 mₑ along c, 0.27 along a and 13000 along b, with a harmonic mean of 0.35. Their density-of-states mass, with all bands and valleys, is 0.77 mₑ. At the edge's own wavevector, the next band lies 0.31 eV lower. Among the states within 0.1 eV of the edge, that vertical distance is no smaller."]}, "run_times": {"this_property": ["r²SCAN+rVV10 single point with band energies, 6 runs (12 atoms, 25 k-points): from 6 s (bands at 27 k-points) to 58 s (bands at 320 k-points) on 16 vCPUs, summing to 3.4 min.", "r²SCAN+rVV10 single point with band energies (12 atoms, 25 k-points, bands at 1 k-point): 15 s on 4 vCPUs (Intel Xeon).", "BoltzTraP2, band interpolation and Boltzmann transport (12 atoms, 6 bands, 513 irreducible k-points): 8 s on 4 vCPUs (AMD EPYC).", "Together these used 56 vCPU-minutes."]}}